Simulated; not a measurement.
{"material": "amorphous SiO₂/largely crystalline HfO₂ with an oxide layer of 50% In and 50% Li", "family": "dipole layers between amorphous silica and largely crystalline hafnia", "design": {"dopant": "Li", "codopant": "In", "share": 50}, "added_cations_1e14_per_cm2": {"In": 3.63, "Li": 3.63}, "method": "Learned potentials made this structure. NEP89 quenched the two films, and PET-MAD relaxed them, and then, with every mass set to 25 u, melted the middle of the stack at 5000 K, held it at 3200 K for 4.5 ps, cooled it to 1400 K in 9 ps and then to 100 K, and relaxed it. r²SCAN at 500 eV (PAW, Γ point, dipole correction) then relaxed it for up to 12 steps, towards 0.12 eV/Å. Atoms tagged 0 stayed where the potentials put them, and those tagged 2 moved as one body. The undoped stacks' and crystalline oxides' values were calculated beforehand in the DFT code, with the same PAW files. A threshold shift is the vacuum step of a blank, which is the same stack with a layer of HfO₂, less this stack's.", "check_against_measurements": "This method missed its check: for six elements, differences between mean shifts were 0.32 V off, where 0.25 was allowed and predicting no change gives 0.44. That supports a large change's direction, and not its size. The other quantities are unchecked. No measured shift was compared for In. No measured shift was compared for Li.", "limits": "There is no silicon channel, gate metal or fixed charge, and the layer was put at the interface by hand. The potentials have no explicit long-range electrostatics. PET-MAD's energies favour large dipoles more than r²SCAN's do, so it probably exaggerates differences between layers. The slab's free faces can set its gap. The melt's height is fixed by an assumed volume for each oxide, which the added thickness mostly repeats.", "note": "This is one small glass. Its step scatters from glass to glass by 0.6 to 1.2 V, depending on the layer, so only the mean of many is a prediction. A state's shares are as the DFT code divides it among the atoms, and another division would give other shares.", "zero_of_the_shifts": "The blank only adds HfO₂ to HfO₂, which should shift nothing, yet its vacuum step lies 0.26 ± 0.05 V from that of the stack with no layer, for an unknown cause. So the zero of these shifts is unsure by about that much, and those from the blank were mostly more negative than the measured ones.", "threshold_shift_of_all_cells_V": {"mean": -0.662, "standard_error": 0.074, "cells": 127, "mean_from_the_stack_with_no_layer": -0.394}, "r2SCAN": {"vacuum_step_hafnia_less_silica_eV": -0.846, "slab_gap_eV": 2.497, "highest_filled_state_shares": {"O": 0.94, "Si": 0.01, "Hf": 0.04, "Li": 0.0, "In": 0.0}, "lowest_empty_state_shares": {"O": 0.48, "Si": 0.05, "Hf": 0.03, "Li": 0.01, "In": 0.43}, "threshold_shift_V": -0.244, "largest_force_left_eV_per_angstrom": 0.077, "dopants": {"In": {"effective_coordination_number": 4.26, "oxygen_bond_angstrom": 2.097, "share_of_its_oxygens_on_Si": 0.38, "share_of_its_oxygens_on_Hf": 0.75}, "Li": {"effective_coordination_number": 3.28, "oxygen_bond_angstrom": 1.99, "share_of_its_oxygens_on_Si": 0.77, "share_of_its_oxygens_on_Hf": 0.62}}, "Si_O_Si_bridges": 40, "oxygens_on_one_Si": 16, "O_O_bonds": 0}, "structure_from_the_learned_potentials": {"cell_angstrom": [10.5, 10.5, 28.0], "elements": "O O O Si O O Si Si O O O O O O Si O O Si Si O O O Si O O Si Si Si Si O O O Si Si O O O O O O O O O Si O Si O O O O O O Si Si Si O Si O Si O Si O O Si O Si Si O O O O O O O Hf Hf O O O Hf O O O Hf O Hf Hf O O O O Hf O Hf O O Hf O Hf O Hf O O Hf O Hf O O O O O O Hf O O O O Hf Hf Hf O O O O O Hf O Hf O O O Hf Hf Hf O O Hf O Hf O O O O O O O Li O In In O O In O In O O Li Li Li", "tags": "0101010001001100011110011111000000101000011100110011001110000000111100112121111221111222211111112111122221221222211122112221111212112112212211211111111111111111", "positions_angstrom": [[1.491, 1.993, 8.72], [2.276, 4.428, 10.195], [9.067, 2.102, 5.214], [5.853, 9.567, 10.683], [9.126, 8.83, 7.372], [1.084, 3.868, 15.078], [10.117, 4.784, 8.096], [3.852, 3.66, 6.383], [1.049, 8.034, 7.439], [5.434, 8.266, 9.855], [8.272, 7.332, 5.371], [5.706, 0.946, 7.941], [3.53, 3.436, 14.182], [0.434, 10.12, 8.863], [5.2, 6.271, 6.998], [8.322, 10.027, 5.176], [3.523, 3.583, 7.943], [0.854, 0.901, 9.714], [2.04, 3.877, 13.744], [2.03, 5.269, 12.9], [0.589, 7.651, 12.119], [2.605, 4.09, 5.471], [10.39, 8.672, 8.374], [1.929, 0.404, 10.883], [8.985, 9.218, 12.131], [7.938, 2.537, 12.921], [7.706, 9.966, 12.833], [9.01, 2.854, 10.129], [1.323, 4.971, 5.845], [8.034, 4.657, 5.568], [4.728, 7.453, 5.992], [4.507, 6.543, 8.445], [7.152, 0.854, 8.692], [3.943, 8.838, 6.288], [2.92, 7.61, 10.222], [4.949, 4.838, 6.293], [9.804, 4.268, 9.633], [9.481, 3.463, 7.392], [6.614, 1.457, 5.495], [8.233, 0.871, 7.473], [0.058, 4.29, 5.106], [7.076, 10.23, 9.814], [1.208, 2.795, 12.836], [4.035, 7.923, 9.101], [1.112, 4.947, 7.473], [1.286, 8.006, 5.826], [10.06, 1.648, 10.367], [3.672, 2.279, 10.216], [4.82, 10.1, 5.861], [6.773, 6.34, 7.259], [7.654, 2.277, 9.446], [9.915, 7.967, 9.784], [9.26, 3.594, 5.775], [5.319, 1.043, 6.351], [2.682, 3.165, 9.26], [4.496, 10.414, 10.725], [3.453, 1.04, 11.228], [9.29, 6.03, 7.456], [9.034, 8.709, 5.747], [0.013, 8.662, 5.098], [8.076, 6.075, 6.375], [2.578, 8.879, 5.437], [1.52, 6.485, 5.348], [8.101, 0.973, 5.85], [6.411, 9.223, 12.15], [6.288, 6.581, 16.982], [9.641, 7.829, 11.459], [8.564, 6.605, 11.688], [3.565, 8.89, 7.867], [4.25, 2.17, 5.955], [6.692, 3.56, 13.159], [7.607, 1.049, 12.355], [6.824, 5.36, 22.196], [10.068, 3.596, 18.23], [4.112, 5.597, 22.296], [4.449, 8.987, 18.621], [0.2, 5.625, 17.087], [2.751, 5.343, 16.922], [10.379, 7.227, 19.021], [4.228, 1.694, 22.335], [8.136, 0.246, 22.338], [2.599, 8.968, 17.736], [4.991, 3.424, 18.842], [4.268, 8.218, 14.836], [4.976, 9.323, 16.726], [6.893, 7.288, 21.509], [1.33, 3.553, 20.726], [5.19, 7.31, 22.728], [10.41, 3.477, 22.315], [7.849, 6.654, 17.528], [5.295, 0.306, 18.941], [3.342, 6.113, 11.594], [5.098, 5.26, 11.626], [1.286, 10.422, 17.092], [8.157, 1.317, 19.97], [5.211, 7.073, 18.19], [9.486, 9.068, 22.131], [3.218, 9.382, 20.248], [3.962, 5.262, 18.486], [7.605, 9.468, 17.44], [9.172, 8.735, 18.32], [7.952, 8.046, 22.902], [8.239, 6.17, 20.365], [9.102, 5.097, 21.889], [5.619, 1.944, 20.902], [1.331, 3.788, 17.085], [2.642, 2.104, 21.253], [4.822, 5.384, 20.481], [0.197, 1.886, 20.191], [2.258, 5.01, 21.732], [2.907, 10.486, 22.495], [8.411, 9.001, 20.42], [6.314, 3.866, 20.747], [2.356, 3.804, 18.972], [2.097, 0.758, 18.825], [2.529, 6.633, 19.196], [10.185, 6.757, 22.375], [4.101, 8.924, 21.965], [3.691, 1.422, 14.837], [6.522, 10.467, 16.083], [4.559, 3.644, 22.81], [5.42, 0.005, 22.455], [7.947, 3.284, 21.794], [0.177, 1.71, 16.7], [7.569, 4.006, 19.04], [9.233, 5.46, 18.603], [2.862, 2.247, 16.682], [9.313, 1.789, 21.672], [5.403, 1.738, 16.002], [0.134, 0.34, 22.283], [10.186, 10.432, 18.568], [9.29, 1.761, 18.316], [6.756, 0.104, 20.829], [1.575, 7.143, 17.305], [4.664, 10.15, 14.49], [2.805, 7.338, 22.191], [1.615, 0.208, 20.762], [2.5, 7.62, 15.487], [1.222, 6.815, 20.984], [5.726, 8.758, 20.562], [7.762, 1.624, 17.036], [10.483, 5.082, 20.329], [0.764, 8.784, 21.098], [0.157, 8.703, 16.816], [5.704, 5.046, 16.964], [3.721, 7.462, 13.001], [1.594, 7.141, 13.735], [5.909, 7.208, 15.533], [7.096, 5.297, 12.012], [0.279, 1.846, 14.539], [8.889, 2.416, 14.183], [1.825, 0.441, 15.06], [3.824, 1.789, 18.495], [3.762, 1.432, 12.727], [6.448, 3.17, 17.289], [7.594, 9.958, 14.439], [8.6, 3.416, 11.621], [0.85, 4.17, 11.413], [4.81, 3.357, 12.744], [1.812, 8.81, 11.267]]}, "structure_after_r2SCAN": {"cell_angstrom": [10.5, 10.5, 28.0], "elements": "O O O Si O O Si Si O O O O O O Si O O Si Si O O O Si O O Si Si Si Si O O O Si Si O O O O O O O O O Si O Si O O O O O O Si Si Si O Si O Si O Si O O Si O Si Si O O O O O O O Hf Hf O O O Hf O O O Hf O Hf Hf O O O O Hf O Hf O O Hf O Hf O Hf O O Hf O Hf O O O O O O Hf O O O O Hf Hf Hf O O O O O Hf O Hf O O O Hf Hf Hf O O Hf O Hf O O O O O O O Li O In In O O In O In O O Li Li Li", "tags": "0101010001001100011110011111000000101000011100110011001110000000111100112121111221111222211111112111122221221222211122112221111212112112212211211111111111111111", "positions_angstrom": [[1.491, 1.993, 8.72], [2.238, 4.441, 10.114], [9.067, 2.102, 5.214], [5.838, 9.539, 10.615], [9.126, 8.83, 7.372], [0.957, 3.738, 14.805], [10.117, 4.784, 8.096], [3.852, 3.66, 6.383], [1.049, 8.034, 7.439], [5.41, 8.212, 9.848], [8.272, 7.332, 5.371], [5.706, 0.946, 7.941], [3.452, 3.375, 13.994], [0.407, 10.132, 8.827], [5.2, 6.271, 6.998], [8.322, 10.027, 5.176], [3.523, 3.583, 7.943], [0.832, 0.895, 9.694], [1.974, 3.793, 13.527], [1.947, 5.214, 12.735], [0.519, 7.641, 12.078], [2.605, 4.09, 5.471], [10.39, 8.672, 8.374], [1.929, 0.376, 10.821], [8.95, 9.253, 12.022], [7.874, 2.527, 12.845], [7.665, 9.969, 12.737], [8.99, 2.851, 10.107], [1.323, 4.971, 5.845], [8.034, 4.657, 5.568], [4.728, 7.453, 5.992], [4.507, 6.543, 8.445], [7.152, 0.854, 8.692], [3.943, 8.838, 6.288], [2.838, 7.585, 10.132], [4.949, 4.838, 6.293], [9.814, 4.26, 9.629], [9.481, 3.463, 7.392], [6.614, 1.457, 5.495], [8.233, 0.871, 7.473], [0.058, 4.29, 5.106], [7.08, 10.184, 9.762], [1.197, 2.708, 12.569], [4.005, 7.916, 9.089], [1.112, 4.947, 7.473], [1.286, 8.006, 5.826], [10.026, 1.63, 10.329], [3.667, 2.289, 10.155], [4.82, 10.1, 5.861], [6.773, 6.34, 7.259], [7.628, 2.28, 9.429], [9.894, 7.944, 9.745], [9.26, 3.594, 5.775], [5.319, 1.043, 6.351], [2.657, 3.156, 9.225], [4.488, 10.397, 10.561], [3.456, 1.011, 11.105], [9.29, 6.03, 7.456], [9.034, 8.709, 5.747], [0.013, 8.662, 5.098], [8.076, 6.075, 6.375], [2.578, 8.879, 5.437], [1.52, 6.485, 5.348], [8.101, 0.973, 5.85], [6.369, 9.209, 12.086], [6.154, 6.431, 16.651], [9.586, 7.831, 11.41], [8.486, 6.624, 11.632], [3.565, 8.89, 7.867], [4.25, 2.17, 5.955], [6.648, 3.561, 13.13], [7.519, 1.05, 12.257], [6.658, 5.199, 21.866], [9.898, 3.419, 17.91], [3.946, 5.436, 21.965], [4.292, 8.805, 18.337], [0.039, 5.466, 16.783], [2.595, 5.204, 16.608], [10.233, 7.057, 18.721], [4.062, 1.533, 22.005], [7.97, 0.084, 22.007], [2.416, 8.794, 17.479], [4.841, 3.278, 18.52], [4.154, 8.153, 14.601], [4.766, 9.173, 16.451], [6.727, 7.126, 21.179], [1.164, 3.392, 20.396], [5.024, 7.149, 22.398], [10.244, 3.316, 21.985], [7.713, 6.489, 17.186], [5.158, 0.129, 18.607], [3.281, 6.023, 11.428], [5.048, 5.198, 11.54], [1.128, 10.208, 16.791], [7.996, 1.159, 19.641], [5.075, 6.911, 17.857], [9.32, 8.906, 21.8], [3.053, 9.243, 19.929], [3.827, 5.104, 18.153], [7.385, 9.268, 17.237], [9.011, 8.538, 18.006], [7.786, 7.884, 22.572], [8.073, 6.009, 20.034], [8.936, 4.936, 21.559], [5.453, 1.782, 20.572], [1.172, 3.639, 16.806], [2.476, 1.942, 20.923], [4.656, 5.223, 20.15], [0.031, 1.725, 19.857], [2.092, 4.848, 21.402], [2.741, 10.325, 22.164], [8.245, 8.839, 20.09], [6.148, 3.704, 20.417], [2.202, 3.673, 18.659], [1.94, 0.62, 18.49], [2.4, 6.481, 18.885], [10.019, 6.596, 22.045], [3.935, 8.762, 21.635], [3.602, 1.334, 14.634], [6.37, 10.34, 15.897], [4.393, 3.483, 22.48], [5.254, -0.157, 22.125], [7.781, 3.123, 21.464], [0.058, 1.51, 16.402], [7.405, 3.879, 18.716], [9.073, 5.283, 18.283], [2.72, 2.166, 16.389], [9.147, 1.628, 21.342], [5.252, 1.613, 15.831], [-0.032, 0.178, 21.952], [10.044, 10.225, 18.27], [9.175, 1.562, 18.003], [6.59, -0.057, 20.499], [1.426, 6.974, 17.017], [4.636, 10.077, 14.263], [2.639, 7.176, 21.861], [1.449, 0.046, 20.432], [2.395, 7.516, 15.242], [1.056, 6.653, 20.653], [5.56, 8.597, 20.232], [7.613, 1.444, 16.769], [10.311, 4.909, 19.997], [0.598, 8.622, 20.768], [-0.019, 8.517, 16.489], [5.564, 4.902, 16.601], [3.595, 7.443, 12.766], [1.494, 7.028, 13.583], [5.799, 7.094, 15.21], [7.022, 5.33, 12.015], [0.244, 1.699, 14.249], [8.868, 2.377, 14.063], [1.768, 0.282, 14.783], [3.698, 1.619, 18.172], [3.817, 1.39, 12.582], [6.346, 3.053, 16.994], [7.58, 9.926, 14.334], [8.551, 3.421, 11.574], [0.76, 4.228, 11.294], [4.787, 3.334, 12.627], [1.863, 8.75, 11.356]]}, "run_times": ["melt and quench of 2 cells with the learned potential PET-MAD, 64 runs (160 atoms): 4,083 to 8,524 s each on 4 vCPUs (AMD EPYC).", "r²SCAN relaxation, 127 runs (160 atoms): 105 to 904 s each on 16 vCPUs (AMD EPYC, Intel Xeon).", "HSE06 single point, 4 runs (160 atoms): 442 to 1,433 s each on 16 vCPUs (AMD EPYC, Intel Xeon)."]}